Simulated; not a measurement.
{"reaction": "ZrPh(NMe2)3 → Zr(NMe2)3 + Ph", "what": "Loss of Ph from tris(dimethylamido)(phenyl)zirconium as a radical, in the gas", "ligands": {"Ph": "phenyl", "NMe2": "dimethylamido"}, "about": "Each species is calculated as one uncharged molecule in vacuum, in its lowest form found, whatever its form in a real solid, liquid or vapour. Molecules are chosen to fill series, and some have never been made.", "series": ["Loss of Ph from MPh(NMe2)3 as a radical, in the gas", "Loss of X from Zr(NMe2)3X as a radical, in the gas", "Loss of Ph from ZrPhZ3 as a radical, in the gas"], "method": {"program": "The DFT code, in Gaussian basis sets, with all electrons and scalar relativity (X2C).", "structures": "Shapes, conformers and spins were searched with the learned potential OrbMol-v2. The lowest few of each spin were then relaxed in PBE0-D3(BJ), which also gave the harmonic vibrations. That used x2c-TZVPPall on C and H, and the energies' basis on other atoms.", "energies": "Single points on those structures, each with a search for lower electronic states, in x2c-TZVPPall (quadruple zeta from K on) with added diffuse functions, and with no counterpoise correction. Open shells are unrestricted, and so is a singlet where that lowers it. Each species has the spin that is lowest in ωB97M-V, which is the main method. ωB97M(2) is a double hybrid. Its second-order term can fail badly for a partly filled d shell, above all in the first row.", "CCSD(T)": "On restricted Hartree–Fock orbitals, in x2c-TZVPPall, plus MP2's change on going to x2c-QZVPPall with added diffuse functions. Hf to Hg instead have cc-pwCVTZ-PP and cc-pwCVQZ-PP, with core potentials. The valence is correlated, with any shells just under it, and the rest is frozen. It isn't extrapolated to a complete basis.", "thermal_terms": "An ideal gas at 1 bar, of rigid rotors with PBE0-D3(BJ)'s unscaled harmonic vibrations. The entropy of modes under about 100 cm⁻¹ is damped by Grimme's formula. Only one conformer counts, so entropies and free energies of floppy molecules are rough. All the methods share these terms, and the spin–orbit shift.", "charges_and_bond_orders": "Intrinsic charges and spin populations come from the DFT code's own form of intrinsic atomic orbitals, and bond orders are Wiberg–Mayer indices in similar orbitals.", "spin_orbit_coupling": "Its shift is that of self-consistent two-component PBE0, in a triple-zeta basis with spin–orbit core potentials on heavy atoms. A light degenerate radical has its first-order lowering instead, and a free F, Cl or Br atom has its hydride's shift plus that lowering (an atom's from the DFT code's built-in PBE atom)."}, "check_against_measurements": "This reaction counts as unchecked, as the check had too few cases like it. On 30 measured transition metals' bond enthalpies (nearly all to F, Cl or methyl, and none of them to Zr or Hf), ωB97M-V is off by a mean of 18 kJ/mol (4.8%), and passes the marks that were set beforehand.", "check_of_the_search": "Of 139 random reactions that were searched again, with 2.5 times the effort and other random starts, 0 of 263 species and 2 of 32 saddles came out over 4 kJ/mol lower. The largest fall in a barrier was 41 kJ/mol (13%). The reaction enthalpies moved by a mean of 0.1 kJ/mol (0.04%). That leaves out 1 whose repeat hadn't ended.", "products_less_reactants": {"enthalpy_at_298_K_kJ_per_mol": {"ωB97M-V": 361.6, "PBE0-D3(BJ)": 343.0, "r²SCAN-D4": 327.4, "ωB97M(2)": 363.0, "CCSD(T)": 359.1}, "agreement": "The 5 values agree on its sign. They span 36 kJ/mol, or 10% of ωB97M-V's.", "its_parts_kJ_per_mol": {"ωB97M-V electronic energy": 368.5, "spin–orbit shift": 0.0, "PBE0-D3(BJ) zero-point energy": -5.8, "heating to 298 K": -1.0}, "PBE0-D3(BJ)_entropy_at_298_K_J_per_mol_K": 172, "ωB97M-V_Gibbs_energy_at_1_bar_kJ_per_mol": {"298 K": 310, "500 K": 273, "700 K": 236}, "D3(BJ)_dispersion's_part_of_PBE0's_value_kJ_per_mol": 24.0}, "the_broken_bond_in_PBE0-D3(BJ)": {"ligand": "Ph", "distances_Å": {"Zr–C": 2.27}, "bond_order": 0.73, "relaxed_force_constant_N_per_m": 170, "ligand's_intrinsic_charge_e": -0.46, "ligand's_Bader_charge_e": -0.63, "electronic_energy_to_part_the_unrelaxed_fragments_kJ_per_mol": 381, "their_relaxation_afterwards_kJ_per_mol": {"the rest": -11, "the ligand": -20}}, "ceilings_on_the_rate": {"method": "A rough ceiling, as no path was searched: the equilibrium constant, times the rate at which the two products would rejoin if every collision of hard spheres 5 Å across did so, and at most kT/h. A barrier to rejoining, a change of spin or the need to line up makes the real rate lower, perhaps by powers of ten. It's the forward rate alone, in the high-pressure limit, so a small molecule at a reactor's pressure can be far slower, and a surface far faster. The rates aren't checked against measurements, and an error of 10 kJ/mol changes one 8-fold at 300 °C. The methods share their entropies, whose error can be tenfold too, and isn't in the spread.", "200 °C": {"log10_of_the_rate_per_s": {"ωB97M-V": -21.0, "PBE0-D3(BJ)": -18.9, "r²SCAN-D4": -17.2, "ωB97M(2)": -21.1, "CCSD(T)": -20.7}, "spread_across_methods_in_powers_of_ten": 3.9, "in_ωB97M-V": {"set_by": "the products' parting", "ΔH_kJ_per_mol": 359, "log10_of_the_prefactor_of_exp(−ΔH/RT)_per_s": 18.7}}, "300 °C": {"log10_of_the_rate_per_s": {"ωB97M-V": -14.0, "PBE0-D3(BJ)": -12.3, "r²SCAN-D4": -10.8, "ωB97M(2)": -14.1, "CCSD(T)": -13.7}, "spread_across_methods_in_powers_of_ten": 3.2, "in_ωB97M-V": {"set_by": "the products' parting", "ΔH_kJ_per_mol": 358, "log10_of_the_prefactor_of_exp(−ΔH/RT)_per_s": 18.7}}, "400 °C": {"log10_of_the_rate_per_s": {"ωB97M-V": -9.1, "PBE0-D3(BJ)": -7.6, "r²SCAN-D4": -6.4, "ωB97M(2)": -9.2, "CCSD(T)": -8.9}, "spread_across_methods_in_powers_of_ten": 2.8, "in_ωB97M-V": {"set_by": "the products' parting", "ΔH_kJ_per_mol": 357, "log10_of_the_prefactor_of_exp(−ΔH/RT)_per_s": 18.6}}}, "species": [{"species": "ZrPh(NMe2)3", "name": "tris(dimethylamido)(phenyl)zirconium", "formula": "C12H23N3Zr", "spin": "singlet", "starts_relaxed": {"by the learned potential": 32, "by DFT, until clearly higher": 2}, "in_PBE0-D3(BJ)": {"bonds_to_the_centre": [{"ligand": "Ph", "count": 1, "distances_Å": {"Zr–C": 2.27}, "bond_order": 0.73, "relaxed_force_constant_N_per_m": 170, "ligand's_intrinsic_charge_e": -0.46}, {"ligand": "NMe2", "count": 3, "distances_Å": {"Zr–N": 2.032}, "bond_order": 1.01, "relaxed_force_constant_N_per_m": 291, "ligand's_intrinsic_charge_e": -0.3}], "angles_degrees": {"C–Zr–N": [105, 107], "N–Zr–N": [112, 113]}, "centre's_charge_e": {"intrinsic": 1.34, "Bader": 2.33}, "dipole_moment_D": 1.94, "highest_filled_level_eV": -6.08, "orbital_gap_eV": 5.54, "zero_point_energy_kJ_per_mol": 875.8, "entropy_at_298_K_J_per_mol_K": 642, "strongest_harmonic_infrared_bands_[cm⁻¹,km/mol]": [[978, 346], [1293, 163], [2965, 170], [2973, 451], [3009, 237]], "atoms_Å": "Zr 0.000 0.000 0.000; C 0.162 3.153 0.593; C 0.087 4.524 0.389; C -0.285 5.017 -0.854; C -0.573 4.132 -1.882; C -0.495 2.763 -1.660; C -0.130 2.227 -0.419; H 0.468 2.802 1.577; H 0.319 5.210 1.196; H -0.345 6.087 -1.021; H -0.859 4.510 -2.857; H -0.724 2.100 -2.491; C -1.006 -0.810 -2.615; N 0.175 -0.934 -1.797; C 1.239 -1.646 -2.450; H -1.790 -0.245 -2.092; H -0.804 -0.275 -3.554; H -1.435 -1.788 -2.875; H 2.113 -1.713 -1.798; H 1.549 -1.152 -3.381; H 0.940 -2.672 -2.710; C 2.849 0.237 0.499; N 1.650 -0.213 1.164; C 1.877 -0.628 2.520; H 2.629 0.573 -0.523; H 3.605 -0.558 0.425; H 3.308 1.092 1.014; H 2.584 -1.468 2.574; H 0.943 -0.953 2.983; H 2.294 0.185 3.131; C -2.804 -1.385 0.682; N -1.697 -0.522 0.989; C -1.863 0.183 2.238; H -2.640 -1.899 -0.267; H -3.748 -0.826 0.605; H -2.946 -2.154 1.455; H -1.936 -0.504 3.093; H -2.759 0.817 2.237; H -1.010 0.846 2.431"}}, {"species": "Zr(NMe2)3", "name": "tris(dimethylamido)zirconium", "formula": "C6H18N3Zr", "spin": "doublet", "⟨S²⟩_in_ωB97M-V": 0.752, "starts_relaxed": {"by the learned potential": 32, "by DFT, until clearly higher": 1}, "in_PBE0-D3(BJ)": {"bonds_to_the_centre": [{"ligand": "NMe2", "count": 3, "distances_Å": {"Zr–N": 2.038}, "bond_order": 1.01, "relaxed_force_constant_N_per_m": 280, "ligand's_intrinsic_charge_e": -0.32}], "angles_degrees": {"N–Zr–N": [120]}, "centre's_charge_e": {"intrinsic": 0.97, "Bader": 1.82}, "centre's_intrinsic_spin_population": 1.06, "dipole_moment_D": 0.15, "highest_filled_level_eV": -3.89, "orbital_gap_eV": 3.01, "zero_point_energy_kJ_per_mol": 639.4, "entropy_at_298_K_J_per_mol_K": 526, "strongest_harmonic_infrared_bands_[cm⁻¹,km/mol]": [[549, 135], [982, 383], [1288, 153], [2968, 727], [3006, 228]], "atoms_Å": "Zr 0.000 0.000 0.000; C 1.768 2.464 -0.883; N 0.737 1.900 -0.054; C 0.171 2.877 0.843; H 2.158 1.722 -1.584; H 1.389 3.305 -1.481; H 2.613 2.841 -0.289; H 0.935 3.313 1.503; H -0.584 2.424 1.495; H -0.311 3.705 0.303; C -2.217 -1.719 1.071; N -1.838 -0.353 0.808; C -2.877 0.574 1.168; H -1.401 -2.409 0.830; H -3.095 -2.025 0.484; H -2.457 -1.877 2.132; H -3.108 0.536 2.243; H -2.591 1.600 0.924; H -3.810 0.362 0.627; C 2.380 -1.300 -1.291; N 0.989 -1.499 -0.965; C 0.509 -2.780 -1.409; H 2.557 -1.315 -2.376; H 3.017 -2.074 -0.840; H 2.740 -0.338 -0.911; H -0.555 -2.899 -1.192; H 0.632 -2.901 -2.495; H 1.046 -3.610 -0.926"}}, {"species": "Ph", "name": "phenyl radical", "formula": "C6H5", "smiles": "[c]1ccccc1", "spin": "doublet", "⟨S²⟩_in_ωB97M-V": 0.759}], "run_times": ["search over shapes, conformers and spins, with the learned potential OrbMol-v2, 3 runs (11 to 39 atoms): 17 to 423 s each on 4 vCPUs (AMD EPYC).", "PBE0-D3(BJ) relaxations and vibrations, in the DFT code, 2 runs (28 to 39 atoms): 262 to 851 s each on 16 vCPUs (AMD EPYC).", "single points in four functionals, with PBE0's charges and bond orders, in the DFT code, 2 runs (28 to 39 atoms): 202 to 339 s each on 16 vCPUs (AMD EPYC).", "PBE0-D3(BJ) relaxations and vibrations, in the DFT code (11 atoms): 28 s on 4 vCPUs (AMD EPYC).", "single points in four functionals, with PBE0's charges and bond orders, in the DFT code (11 atoms): 41 s on 4 vCPUs (AMD EPYC).", "PBE0 single points without and with spin–orbit coupling, in the DFT code (39 atoms): 36 s on 16 vCPUs (AMD EPYC).", "CCSD(T) in a triple-zeta basis, and MP2 in a quadruple-zeta one, in the DFT code, 2 runs (28 to 39 atoms): 113 to 129 s each on one H200.", "PBE0 single points without and with spin–orbit coupling, in the DFT code (28 atoms): 133 s on 8 vCPUs (AMD EPYC).", "PBE0 single points without and with spin–orbit coupling, in the DFT code (11 atoms): 17 s on 4 vCPUs (AMD EPYC).", "CCSD(T) in a triple-zeta basis, and MP2 in a quadruple-zeta one, in the DFT code (11 atoms): 76 s on 16 vCPUs (AMD EPYC).", "PBE0-D3(BJ) single points of the two unrelaxed fragments, in the DFT code (28 atoms): 22 s on 16 vCPUs (AMD EPYC)."]}